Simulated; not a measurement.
{"formula": "AgInTeS", "space_group": "Cc", "property": "point defect", "of": {"defect": "Sr on Ag's site"}, "method": {"name": "HSE06 supercell at one k-point, with the atoms held where r²SCAN+rVV10 left them after a search in PBEsol, and corrected for its size", "program": "VASP 6.6.1, with our DFT code for the band gap and the permittivities, and pydefect 0.10.1 for the correction"}, "notes": ["Charges from +1 to −1 were calculated, in a supercell of 48 atoms whose images lie 11.4 Å apart. There, at one mean-value k-point, away from Γ, VASP relaxed 13 defect structures with PBEsol, and then, with r²SCAN+rVV10, the best at each charge that the defect held. A relaxation stops, often at its first step in the second functional, once it is predicted to gain under 4 meV more in the first or 8 meV in the second, and that gain is counted. One that runs out of steps may have up to 50 meV left. The size correction (after Kumagai and Oba) uses a static permittivity of 10.8 to 12.1 by axis.", "Only the nearest neighbours are listed, so longer bonds may be left out.", "A shallow level's depth isn't the hybrid's own, since the model takes its mass and permittivity from the study in r²SCAN.", "The remaining notes are on the crystal's structure and ground state.", "r²SCAN+rVV10 puts Cu's and Ag's filled d levels too high, so such a compound's gap is typically 0.6 to 1.1 eV too narrow, and can close."], "caution": "Some of these results are doubtful; see the notes after them.", "structure": {"cell": {"a": 8.691, "b": 8.729, "c": 7.32, "beta": 124.99}, "sites": [["Ag", "4a", 0, 0.1568, 0], ["In", "4a", 0.0345, 0.3861, 0.5001], ["Te", "4a", 0.1433, 0.1172, 0.7469], ["S", "4a", 0.1464, 0.3856, 0.2531]], "relaxed_in": "r²SCAN+rVV10", "starting_structure": "a calculated one from the Open Quantum Materials Database"}, "values": {"host_band_gap_eV": 1.15, "stable_charges": [1, 0], "transition_levels": [{"charges": "+1/0", "above_valence_band_eV": 1.14, "below_conduction_band_eV": 0.01, "kind": "shallow donor"}]}, "ground_state": {"method": "r²SCAN+rVV10", "program": "our DFT code", "energy_above_hull_meV_per_atom": 34, "magnetic_order": "none"}, "repeats": [{"of": "the study of a defect in HSE06", "report": ["Our DFT code repeated one HSE06 run for each charge that counts, on the structure that was picked from VASP's runs, with its own PAW files. Counting from the valence-band top, it has (+1/0) shallow, about 0.013 eV from the conduction-band bottom by a hydrogen-like model (shallow, about 0.012 eV from the conduction-band bottom by a hydrogen-like model). VASP's values are in brackets. Any hydrogen-like estimate comes from our DFT code's own mass. The gap, the step from the supercell's k-point to the true valence-band top and the permittivity weren't repeated. Our DFT code's orbitals weren't examined, so VASP's runs decide which states count. A shallow level is a hydrogen-like estimate, and the search for a deeper state wasn't repeated.", "VASP finds no acceptor level, and the states that our DFT code repeated give none.", "The repeat doesn't remove any doubt that the notes give."], "run_times": {"this_calculation": ["Our DFT code, HSE06 single point, 2 runs (48 atoms, 1 k-point): 90 s and 2.4 min (charged cell) on 16 vCPUs (Intel Xeon).", "pydefect, finite-size charge corrections: 2 s on 4 vCPUs (AMD EPYC).", "Our DFT code, r²SCAN+rVV10 single point with band energies (8 atoms, 80 k-points, bands at 26 k-points): 20 s on 4 vCPUs (Intel Xeon).", "Together these used 64 vCPU-minutes."]}}], "notes_on_the_results": {"notes": ["VASP then ran HSE06 on two of the defect's structures and on the perfect cell, with the atoms held. Those are the states that were stable in r²SCAN or might become so, and the hybrid hasn't tested any other charge. The valence-band top is the perfect cell's highest level, moved by r²SCAN's step from its k-point to the true top, and the gap of 1.2 eV is HSE06's by our DFT code. These values leave out spin–orbit coupling, which narrows the ground state's gap by 0.05 eV.", "As the Fermi level rises through the gap, the defect's charge goes from +1 to 0. (+1/0) is shallow: no deeper state of its electron was found, and a hydrogen-like model with a calculated band mass of 0.12 free-electron masses binds it by roughly 0.012 eV. No negative state was found to be stable in the gap.", "Counting from the valence-band top, the study from r²SCAN+rVV10's energies, in the same gap, has (+1/0) shallow, about 0.012 eV from the conduction-band bottom by a hydrogen-like model.", "At a charge of +1, it has 2 S at 2.78 to 2.84 Å and 2 Te at 3.11 to 3.29 Å, where Ag had 2 S at 2.52 to 2.55 Å and 2 Te at 2.78 to 2.82 Å, and lies 0.7 Å off the site.", "In HSE06 some of the charge is in a band at a charge of 0, so that state is left out.", "These further numbers aren't settled. A state at a charge of 0 isn't counted, since some of the charge is in a band. If it is counted, then by HSE06's own states, at +1 and 0, (+1/0) lies 0.72 eV inside the conduction band. The energy of so spread an electron depends on the cell. At its one k-point, the perfect crystal's lowest empty level lies 0.97 eV above the conduction-band bottom, and the electron gains up to 0.10 eV by exchange with itself."], "on_the_method": {"known_error": "Twenty donors' levels were 0.13 eV from measured ones on average, but the eight deeper than 0.1 eV were 0.3 off and the worst 1.2."}}, "run_times": {"this_property": ["Our DFT code, r²SCAN single point, 2 runs (8 atoms): 7 s (45 k-points) and 15 s (180 k-points) on 4 vCPUs (AMD EPYC).", "Our DFT code, r²SCAN single point with band energies (8 atoms, 5×5×5 k-mesh, bands at 171 k-points): 21 s on 16 vCPUs (AMD EPYC).", "Our DFT code, r²SCAN single point with band energies (8 atoms, 5×5×5 k-mesh, bands at 5 k-points): 23 s on 4 vCPUs (AMD EPYC).", "Our DFT code, HSE06 single point with band energies (8 atoms, 75 k-points, bands at 1 k-point): 2.2 min on 16 vCPUs (AMD EPYC).", "Our DFT code, HSE06 single point (8 atoms, 75 k-points): 1.8 min on 16 vCPUs (AMD EPYC).", "Our DFT code, r²SCAN single point with band energies (8 atoms, 80 k-points, bands at 4 k-points): 12 s on 4 vCPUs (AMD EPYC).", "Our DFT code, r²SCAN DFPT Γ-point phonons, permittivity and Born charges with their ground state (8 atoms, 180 k-points, further k-points of its own for the field's response): 2.6 min on 16 vCPUs (AMD EPYC).", "pydefect, finite-size charge corrections, 20 runs: 2 s each on 4 vCPUs, summing to 40 s.", "Its runs, timed or not, include those on the perfect crystal, and the semilocal search for the defect's structures."]}}